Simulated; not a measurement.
{"formula": "ScNbGe", "space_group": "P4/nmm", "property": "relaxed structure and formation energy", "method": {"name": "r²SCAN", "program": "dft", "known_error": "On alloys and other crystals with few anions or none in our tests, it missed measured formation enthalpies by 0.05 eV per atom and volumes by 1.5% on average. Its competing phases and elements may have used one too. Put on one zero, their energies agreed within 0.13 meV per atom in nine of ten, but about one magnetic run in fifty ended in another state."}, "notes": ["A learned potential took the relaxation's first steps, and DFT finished it. No distortion of lower symmetry was looked for, except any that an order of spins or orbitals brings, so the crystal may be unstable against one.", "The hull is built from a list of measured and predicted phases of these elements, in the same method. Most of those were relaxed by a learned potential and then loosely by DFT, which in a few left the potential's cell as it was.", "In our tests the cohesive energies of 22 transition metals missed by 0.4 eV per atom on average, and a compound carries its elements' errors in proportion.", "The states at the Fermi level are averaged over about 0.1 eV.", "Our list of phases has no other structure of this formula, so none was compared.", "r²SCAN can give a metal moments that are too large, or that the real one lacks, and can choose the wrong order."], "values": {"formation_energy_eV_per_atom": -0.723, "energy_above_hull_meV_per_atom": 0, "cohesive_energy_eV_per_atom": 5.5, "band_gap_eV": 0.0, "states_at_fermi_level_per_eV_per_atom": 0.45, "unenhanced_sommerfeld_coefficient_mJ_per_K2_per_mol_of_atoms": 1.06, "density_g_per_cm3": 6.13, "volume_Å3_per_atom": 19.02, "magnetic_order": "ferromagnetic", "kind_of_order_is_decided_in_this_method": true, "net_moment_μB_per_formula_unit": 0.62, "dimensions_of_bonding": 3, "is_polar": false, "nearest_neighbours_Å": {"Nb–Nb": 2.76, "Nb–Ge": 2.77, "Sc–Ge": 2.85}, "neighbours": {"Sc": "5 Ge (4 at 2.85 and 1 at 2.86 Å), 4 Nb at 3.28 Å and 4 Sc at 3.52 Å", "Nb": "4 Nb at 2.76 Å, 4 Ge at 2.77 Å and 4 Sc at 3.28 Å [distorted cuboctahedron]", "Ge": "4 Nb at 2.77 Å and 5 Sc (4 at 2.85 and 1 at 2.86 Å)"}, "shortest_distances_of_other_pairs_Å": {"Ge–Ge": 3.91}, "lowest_mixture_of_other_formulas": [{"formula": "Sc5Ge3", "space_group": "P6_3/mcm", "share_of_atoms": 0.533, "formation_energy_eV_per_atom": -0.919, "structure_is_from": "the Materials Project"}, {"formula": "Nb2Ge", "space_group": "Pnma", "share_of_atoms": 0.4, "formation_energy_eV_per_atom": -0.511, "structure_is_from": "Alexandria"}, {"formula": "Nb", "share_of_atoms": 0.067}], "energy_above_that_mixture_meV_per_atom": -28}, "structure": {"origin_choice": 2, "cell": {"a": 3.91, "c": 7.463}, "sites": [["Sc", "2c", 0.25, 0.25, 0.3537], ["Nb", "2a", 0.75, 0.25, 0], ["Ge", "2c", 0.25, 0.25, 0.7371]], "relaxed_in": "r²SCAN", "before_relaxation": {"source": "a calculated one from the Open Quantum Materials Database", "space_group": "P4/nmm", "origin_choice": 2, "cell": {"a": 3.93, "c": 7.449}, "sites": [["Sc", "2c", 0.25, 0.25, 0.3523], ["Nb", "2a", 0.75, 0.25, 0], ["Ge", "2c", 0.25, 0.25, 0.734]]}}, "notes_on_the_results": {"notes": ["The formation energy is relative to hcp Sc (ferromagnetic in r²SCAN, unlike the real metal; the moments lower it by about 40 meV per atom), bcc Nb and diamond Ge.", "The relaxed crystal is itself among the listed phases, one from OQMD."]}, "run_times": {"relaxation_and_ground_state": ["The learned potential PET-MAD, first guess at the structure, which DFT may not use (6 atoms): 15 s on 4 vCPUs (AMD EPYC).", "r²SCAN single point, 15 runs: from 5 s (6 atoms, 72 k-points, spin-polarised) to 3.0 min (24 atoms, 108 k-points, spin-polarised, light settings) on 4 vCPUs, summing to 7.1 min.", "r²SCAN single point, 2 runs (12 atoms, spin-polarised, light settings): 16 s (192 k-points) and 18 s (200 k-points) on 16 vCPUs (AMD EPYC).", "r²SCAN relaxation, 3 runs (6 atoms, spin-polarised): from 14 s (384 k-points, 6 steps) to 63 s (784 k-points, 5 steps) on 4 vCPUs, summing to 1.9 min.", "r²SCAN single point (12 atoms, 250 k-points, spin-polarised, light settings): 21 s on 16 vCPUs (AMD EPYC).", "r²SCAN single point with band energies (6 atoms, 784 k-points, bands at 175 k-points, spin-polarised): 35 s on 4 vCPUs (Intel Xeon Platinum 8375C).", "Together these used 54 vCPU-minutes."]}}